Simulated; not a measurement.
{"formula": "MgCd7Te8", "space_group": "F-43m", "property": "core-level binding energy in X-ray photoemission", "of": {"line": "Mg 2p3/2"}, "method": {"name": "HSE06 without the valence electrons' spin–orbit coupling, with a core electron taken out of one atom in a supercell of 64 atoms, and the valence electrons relaxed (ΔSCF)", "program": "dft", "known_error": "In our tests without moments, this calculation in HSE06 missed 25 measured lines of B to Ti by 0.45 eV on average, mostly on the low side."}, "notes": ["The hole leaves the supercell charged. The DFT code adds 0.22 eV for its periodic images, with the electrons' permittivity of 7.1 that it gives in r²SCAN.", "Counted from the valence band's top, an energy tells as much of that top as of the atom's charge, and a spectrum that is counted from the Fermi level would lie higher.", "If the valence band's top is mainly of the p states of Te, spin–orbit coupling would raise it, and the energy with it, by tenths of an eV.", "The energies are the calculation's own, with no measured line to set their scale. In the supercell, the DFT code's search for a lower state of the electrons was off. Satellites, vibrations and surfaces are left out.", "The remaining notes are on the crystal's structure and ground state.", "The gap in r²SCAN+rVV10 is typically 20 to 30% too narrow, by our tests.", "With spin–orbit coupling a gap in r²SCAN+rVV10 is usually too narrow, so it needn't be nearer the real one than the gap without."], "caution": "The crystal's structure or ground state is in some doubt; see the notes after the results.", "structure": {"cell": {"a": 13.013}, "sites": [["Mg", "4a", 0, 0, 0], ["Cd", "4b", 0.5, 0.5, 0.5], ["Cd", "24g", 0.0007, 0.25, 0.25], ["Te", "16e", 0.1236, 0.1236, 0.1236], ["Te", "16e", 0.625, 0.625, 0.625]], "relaxed_in": "r²SCAN+rVV10", "starting_structure": "an ordered model of a disordered alloy, made by putting other elements into a structure from the Materials Project or the Crystallography Open Database and relaxing it with the learned potential PET-OMat"}, "values": {"binding_energy_from_the_valence_band_top_eV": 49.65, "counted_from": "the valence band's top"}, "ground_state": {"method": "r²SCAN+rVV10", "program": "dft", "energy_above_hull_meV_per_atom": 1, "magnetic_order": "none"}, "notes_on_the_results": {"notes": ["The same calculation in plain r²SCAN gives 51.27 eV. Part of that difference is the core's own, and alike in all of the element's crystals.", "The remaining notes are on the crystal's structure and ground state.", "The ground state's band edges weren't searched for again with spin–orbit coupling, so its gap with that may be too wide."]}, "run_times": {"this_property": ["HSE06 single point (16 atoms, 16 k-points): 29 s on 16 vCPUs (AMD EPYC).", "r²SCAN DFPT permittivity and Born charges with their ground state (16 atoms, 4×4×4 k-mesh, further k-points of its own for the field's response): 46 s on 16 vCPUs (AMD EPYC).", "pydefect, image-charge correction: 2 s on 4 vCPUs (AMD EPYC).", "HSE06 ΔSCF core-level binding energy from a ground state and a spin-polarised core-hole run (64 atoms, 4 k-points): 38 min on 32 vCPUs (Intel Xeon).", "r²SCAN+rVV10 single point (16 atoms, 16 k-points): 14 s on 4 vCPUs (AMD EPYC).", "r²SCAN single point (16 atoms, 16 k-points): 9 s on 4 vCPUs (AMD EPYC).", "r²SCAN ΔSCF core-level binding energy from a ground state and a spin-polarised core-hole run (64 atoms, 4 k-points): 2.1 min on 16 vCPUs (AMD EPYC).", "Together these used 21 vCPU-hours."]}}